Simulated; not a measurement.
{"formula": "MgTi4N5", "space_group": "Immm", "property": "surface energy and work function", "of": {"face": "(0 1 1)", "termination": "half a plane of Mg, with N at 0.42 Å beneath it as cut"}, "method": {"name": "r²SCAN on a slab", "program": "dft", "known_error": "In our r²SCAN tests, work functions were 0.2 eV too low on average and up to 0.7 (37 faces of 16 crystals), and five elements' mean surface energies within 21% of measurement; compounds' are untested."}, "notes": ["The surface stress is rough: in our test on one face of a metal, it went from 0.8 to 1.9 N/m with the mesh and the thickness.", "The cut leaves half of one plane on each side, and a face that ends in a whole plane can have very different values.", "The cut breaks 25.6 Ti–Ti (2.97 to 3.01 Å), 17.1 Ti–N (2.11 Å) and 12.8 Mg–N (2.11 to 2.16 Å) bonds per nm², for the two new faces together.", "The slab is bare and stoichiometric. A learned potential (PET-OMat) chose its cut and starting positions, from which r²SCAN relaxed it. A reconstruction may have been missed, and no other thickness was tried."], "values": {"surface_energy_J_per_m2": 1.89, "work_function_eV": 3.65, "tensile_surface_stress_averaged_over_directions_N_per_m": 2.1, "outer_atoms_move_out_from_slab_middle_A": {"Mg": 0.12}}, "structure": {"cell": {"a": 3.002, "b": 4.221, "c": 15.025}, "sites": [["Mg", "2a", 0, 0, 0], ["Ti", "4i", 0, 0, 0.2014], ["Ti", "4i", 0, 0, 0.4006], ["N", "2d", 0.5, 0, 0.5], ["N", "4j", 0.5, 0, 0.1036], ["N", "4j", 0.5, 0, 0.3006]], "relaxed_in": "r²SCAN", "starting_structure": "a calculated one from the Alexandria database", "slab": {"atoms": 60, "thickness_A": 12.2, "surface_cell": {"a": 3.0, "b": 15.61, "gamma": 90.0}}}, "ground_state": {"method": "r²SCAN", "program": "dft", "energy_above_hull_meV_per_atom": 7, "magnetic_order": "none"}, "notes_on_the_results": {"notes": ["Another cut of this face gives 1.92 J/m², as the mean of its two sides."]}, "run_times": {"this_property": ["The learned potential PET-OMat, first guess at the structure, which DFT may not use (10 atoms): 11 s on 4 vCPUs (AMD EPYC).", "The learned potential PET-OMat, screening and relaxations of candidate slabs, 3 runs (at most 112 atoms): from 30 s (1 face) to 2.5 min (14 faces) on 16 vCPUs, summing to 3.6 min.", "r²SCAN relaxation in a fixed cell (50 atoms, 36 k-points, cell with vacuum, 6 steps): 4 s on one H100 GPU.", "r²SCAN single point, 2 runs: 30 s (10 atoms, 2,232 k-points) and 54 s (50 atoms, 72 k-points, cell with vacuum) on 16 vCPUs.", "r²SCAN relaxation in a fixed cell, 3 runs (cell with vacuum): from 31 s (40 atoms, 54 k-points, 5 steps) to 60 s (60 atoms, 36 k-points, 6 steps) on 16 vCPUs (AMD EPYC), summing to 2.2 min.", "r²SCAN single point, 6 runs: from 22 s (10 atoms, 2,016 k-points) to 59 s (60 atoms, 72 k-points, cell with vacuum) on 16 vCPUs (AMD EPYC), summing to 3.6 min.", "Together these used 2.9 vCPU-hours and 4 s of an H100.", "These runs were for 4 cuts of its faces together."]}}